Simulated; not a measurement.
{"formula": "Ti3Ta2C4", "space_group": "C2/m", "property": "electric field gradients and quadrupole couplings", "method": {"name": "r²SCAN", "program": "dft", "known_error": "In our tests on 74 crystals, 83 quadrupole couplings of various elements lay typically 10% from the measured ones, and within 25% four times in five, though small ones can be far off."}, "notes": ["The gradients are for atoms at rest. Vzz is the tensor's principal value of largest size. A coupling is the size of eQVzz/h, for the isotope's tabulated quadrupole moment Q (Stone, IAEA, INDC(NDS)-0833, 2021). A site's number counts its element's sites in the structure's order.", "Spin–orbit coupling is left out, which can move the gradients at and beside Ta. In our tests it moved some heavy elements' by next to nothing, and Bi's in Bi₂Se₃ by over half."], "caution": "Some of these results are doubtful; see the notes after them.", "structure": {"cell": {"a": 10.206, "b": 3.108, "c": 7.524, "beta": 119.34}, "sites": [["Ti", "2a", 0, 0, 0], ["Ti", "4i", 0.2063, 0, 0.812], ["Ta", "4i", 0.3971, 0, 0.6106], ["C", "4i", 0.1995, 0, 0.2992], ["C", "4i", 0.3984, 0, 0.1009]], "relaxed_in": "r²SCAN", "starting_structure": "a calculated one from the Alexandria database"}, "values": {"sites": {"Ti1": {"Vzz_1e21_V_per_m2": -1.39, "asymmetry": 0.52, "Vzz_axis": "towards a neighbouring C", "isotope": "49Ti", "quadrupole_coupling_size_MHz": 8.33, "highest_NQR_line_MHz": 1.73}, "Ti2": {"Vzz_1e21_V_per_m2": 1.85, "asymmetry": 0.35, "Vzz_axis": "towards a neighbouring C", "isotope": "49Ti", "quadrupole_coupling_size_MHz": 11.1, "highest_NQR_line_MHz": 2.34}, "Ta": {"Vzz_1e21_V_per_m2": -23.4, "asymmetry": 0.24, "isotope": "181Ta", "quadrupole_coupling_size_MHz": 1791, "highest_NQR_line_MHz": 382}, "C1": {"Vzz_1e21_V_per_m2": -0.34, "asymmetry": 0.47}, "C2": {"Vzz_1e21_V_per_m2": -0.97, "asymmetry": 0.47}}}, "ground_state": {"method": "r²SCAN", "program": "dft", "energy_above_hull_meV_per_atom": 35, "magnetic_order": "none"}, "notes_on_the_results": {"notes": ["At Ta, C1 and C2, a coarser mesh of k-points may change the gradient by up to a quarter, or by 0.04 × 10²¹ V/m² where it is small."]}, "run_times": {"this_property": ["r²SCAN single point with electric field gradients, 2 runs (9 atoms): 9 s (1,701 k-points) and 22 s (3,888 k-points) on 16 vCPUs (AMD EPYC)."]}}